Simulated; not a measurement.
{"formula": "Ag2Zn3Al3", "space_group": "C2/m", "property": "Bader charges", "method": {"name": "r²SCAN, with Bader's analysis of the density", "program": "our DFT code", "known_error": "In our tests on over 100 crystals, our DFT code's and VASP's mean charges of an element differed by 0.01 e in the median, and by about 0.3 e at most, in perchlorates, where our DFT code's match a calculation with all the electrons."}, "notes": ["Sites are numbered by element in the order of the structure's list, and are given only where an element's atoms differ by 0.05 e or more.", "A Bader charge is not an oxidation state: in a salt it's usually smaller, and in an alloy it also counts how the atoms share the space.", "Our own script averages the atoms' charges, and gives any maximum of the density on a bond between two like atoms of a non-metal or metalloid to those atoms.", "Electrons between the atoms, as in an electride, count as an atom's unless the density has a maximum there."], "structure": {"cell": {"a": 11.823, "b": 4.776, "c": 5.023, "beta": 115.59}, "sites": [["Ag", "4i", 0.2504, 0, 0.1962], ["Zn", "2a", 0, 0, 0], ["Zn", "4i", 0.1204, 0, 0.5713], ["Al", "2d", 0, 0.5, 0.5], ["Al", "4i", 0.3741, 0, 0.8407]], "relaxed_in": "r²SCAN", "starting_structure": "a calculated one from the Alexandria database"}, "values": {"mean_charges_e": {"Ag": -0.77, "Zn": -0.14, "Al": 0.66}, "charges_of_unlike_sites_e": {"Zn1": -0.21, "Zn2": -0.11, "Al1": 0.59, "Al2": 0.69}, "mean_basin_volumes_Å3": {"Ag": 20.5, "Zn": 15.6, "Al": 13.4}}, "ground_state": {"method": "r²SCAN", "program": "our DFT code", "energy_above_hull_meV_per_atom": 74, "magnetic_order": "none"}, "run_times": {"this_property": ["Our DFT code, r²SCAN single point with Bader charges (8 atoms, 768 k-points): 9 s on 16 vCPUs (AMD EPYC)."]}}